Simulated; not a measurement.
{"formula": "TlPb2Cl6", "space_group": "P4_2/mnm", "property": "electric field gradients and quadrupole couplings", "method": {"name": "r²SCAN+rVV10", "program": "dft", "known_error": "In our tests on 74 crystals, none a known magnet or with a U, 83 quadrupole couplings lay typically 10% from the measured ones, but small ones can be far off, and in four salts with nearly degenerate d orbitals Fe's Mössbauer splittings were mostly 1.6 to 3 times too large."}, "notes": ["The gradients are for atoms at rest. Vzz is the tensor's principal value of largest size. A coupling is the size of eQVzz/h, for the isotope's tabulated quadrupole moment Q (Stone, IAEA, INDC(NDS)-0833, 2021). A site's number counts its element's sites in the structure's order.", "Spin–orbit coupling is left out, which can move the gradients at and beside Tl and Pb. In our tests it moved some heavy elements' by next to nothing, and Bi's in Bi₂Se₃ by over half.", "We haven't compared a gradient at Tl and Pb with measurement, so the known error doesn't cover it.", "The gradients are those of the magnetic state, whose order, uneven filling of the orbitals or slight distortion can give a site a gradient or an asymmetry that the structure's symmetry forbids. Where it makes a site's atoms differ, the largest is given. An NQR line leaves out the hyperfine field of that order, which would split it.", "The remaining notes are on the crystal's structure and ground state.", "Without a U, r²SCAN+rVV10 can turn an insulating oxide or halide with moments into a metal.", "r²SCAN+rVV10 can give a metal moments that are too large, or that the real one lacks, and can choose the wrong order."], "caution": "Some of these results are doubtful; see the notes after them.", "values": {"sites": {"Tl": {"Vzz_1e21_V_per_m2": 3.57, "asymmetry": 0.55}, "Pb": {"Vzz_1e21_V_per_m2": 7.4, "asymmetry": 0.09}, "Cl1": {"Vzz_1e21_V_per_m2": -10.0, "asymmetry": 0.98, "isotope": "35Cl", "quadrupole_coupling_size_MHz": 19.8, "highest_NQR_line_MHz": 11.4}, "Cl2": {"Vzz_1e21_V_per_m2": -9.44, "asymmetry": 0.58, "Vzz_axis": "at right angles to c", "isotope": "35Cl", "quadrupole_coupling_size_MHz": 18.7, "highest_NQR_line_MHz": 9.84}}}, "structure": {"cell": {"a": 6.687, "c": 12.924}, "sites": [["Tl", "2a", 0, 0, 0], ["Pb", "4e", 0, 0, 0.3333], ["Cl", "4f", 0.2973, 0.2973, 0], ["Cl", "8j", 0.3004, 0.3004, 0.3367]], "relaxed_in": "r²SCAN+rVV10", "starting_structure": "a calculated one from the Alexandria database"}, "ground_state": {"method": "r²SCAN+rVV10", "program": "dft", "energy_above_hull_meV_per_atom": 126, "magnetic_order": "antiferromagnetic", "kind_of_order_is_decided_in_this_method": false}, "notes_on_the_results": {"notes": ["By Löwdin's projections, Cl1's p orbital along the axis of Vzz holds 1.94 electrons, and the two across it 1.74 each on average; Cl2's p orbital along the axis of Vzz holds 1.94 electrons, and the two across it 1.75 each on average. These counts move charge from anions to cations, so they compare only between sites with like neighbours, and to about 0.03 electron. In our tests such counts followed large changes of a gradient, but not always those of about 10%.", "At Tl and Pb, a coarser mesh of k-points may change the gradient by up to a quarter, or by 0.04 × 10²¹ V/m² where it is small.", "Where the asymmetry is near 1, Vzz's sign and axis say little.", "The remaining notes are on the crystal's structure and ground state.", "The magnetic order is undecided, since the lowest states are too close to rank with confidence."]}, "run_times": {"this_property": ["r²SCAN+rVV10 single point with electric field gradients, 2 runs (36 atoms, spin-polarised): 91 s (54 k-points) and 2.9 min (96 k-points) on 16 vCPUs (Intel Xeon).", "r²SCAN+rVV10 single point (36 atoms, 96 k-points, spin-polarised): 2.2 min on 16 vCPUs (Intel Xeon).", "Together these used 1.8 vCPU-hours."]}}